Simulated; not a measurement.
{"formula": "CaZrO3", "space_group": "Pnma", "property": "the elastic constants, and the bulk, shear and Young's moduli", "method": {"name": "small strains, starting from the crystal as relaxed in vdW-DF3-opt2", "program": "VASP 6.6.1", "run_in": "vdW-DF3-opt2", "as_run": ["VASP strained the relaxed crystal, in vdW-DF3-opt2."], "in_general": "The cell is strained slightly along each independent direction, its atoms are relaxed, and the elastic constants are read from the stresses, in the ground state's own method and magnetic order. The moduli are Hill's means for a dense polycrystal at 0 K. They say how a perfect crystal gives at first, and nothing of when it yields or breaks. Our DFT code, VASP or ABINIT gives the forces and stresses, and our own scripts fit the constants to them. Outside our DFT code they also relax the atoms, and they correct VASP's stress for its cutoff."}, "notes": ["VASP strained the relaxed crystal, in vdW-DF3-opt2."], "structure": {"cell": {"a": 5.769, "b": 8.002, "c": 5.567}, "sites": [["Ca", "4c", 0.0529, 0.25, 0.4859], ["Zr", "4a", 0, 0, 0], ["O", "4c", 0.4572, 0.25, 0.61], ["O", "8d", 0.1992, 0.5584, 0.6964]], "relaxed_in": "vdW-DF3-opt2", "starting_structure": "a measured one from the Crystallography Open Database"}, "values": {"bulk_modulus_in_GPa": 158, "shear_modulus_in_GPa": 90, "Young's_modulus_in_GPa": 227}, "notes_on_the_results": {"notes": ["Elastic constants in GPa (atoms relaxed under strains of about 1%, x along a and y in the plane of a and b): C₁₁ = 303, C₁₂ = 88.3, C₁₃ = 116, C₂₂ = 283, C₂₃ = 88.0, C₃₃ = 258, C₄₄ = 80.8, C₅₅ = 94.3, C₆₆ = 92.6.", "A polycrystal, by Hill's mean: bulk modulus 158 GPa, shear modulus 89.9 GPa, Young's modulus 227 GPa, Poisson's ratio 0.26."]}, "run_times": {"this_calculation": ["The learned potential PET-OMat, finite-difference Hessian to precondition DFT's relaxation, 7 runs (20 atoms): 8 to 10 s each on 4 vCPUs (Intel Xeon), summing to 63 s.", "VASP, vdW-DF3-opt2 relaxation in a fixed cell for the elastic constants, 7 runs (20 atoms, 72 k-points): from 2.9 min (2 steps) to 4.2 min (3 steps) on 32 vCPUs, summing to 25 min.", "Together these used 14 vCPU-hours."]}}